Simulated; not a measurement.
{"formula": "Ca2In3Sn4", "space_group": "C2/m", "property": "Mössbauer parameters", "of": {"nucleus": "119Sn"}, "method": {"name": "r²SCAN", "program": "dft", "known_error": "In our tests its isomer shifts missed 27 measured ones by 0.12 mm/s on average, and its splittings were typically a quarter off, and too large for tin(II)."}, "notes": ["The parameters are for atoms at rest. Velocities are for the γ ray of 23.87 keV. The splitting has the sign of eQVzz, for the excited level's tabulated quadrupole moment Q of −132 mb (Stone, IAEA, INDC(NDS)-0833, 2021). A site's number counts its element's sites in the structure's order.", "The isomer shift is against CaSnO₃ or SnO₂, from the density at the nucleus by a straight line that is fitted to the measured shifts of 27 sites. How well it ranks similar crystals hasn't been tested.", "Spin–orbit coupling is left out, which can move the gradients at and beside In and Sn. In our tests it moved some heavy elements' by next to nothing, and Bi's in Bi₂Se₃ by over half.", "The remaining notes are on the crystal's structure and ground state.", "r²SCAN puts grey tin, the reference for Sn, about 0.1 eV per atom too far below white tin, the metal (against the real difference in Mehl et al., arXiv:2010.07168). So a metal's formation energy can be about 0.1 eV too high for each Sn atom, as our fit to measured intermetallics also finds, with a wide scatter. That changes its energy above the hull only where elemental Sn is a competing phase."], "values": {"sites": {"Sn1": {"isomer_shift_mm_per_s": 2.44, "quadrupole_splitting_mm_per_s": 1.27, "Vzz_1e21_V_per_m2": -14.0, "asymmetry": 0.79, "Vzz_axis": "at 51° to its shortest bond (to In)"}, "Sn2": {"isomer_shift_mm_per_s": 2.41, "quadrupole_splitting_mm_per_s": 0.79, "Vzz_1e21_V_per_m2": -8.9, "asymmetry": 0.7, "Vzz_axis": "at 86° to its shortest bond (to Sn)"}}, "mean_isomer_shift_mm_per_s": 2.43}, "structure": {"cell": {"a": 11.138, "b": 4.348, "c": 10.446, "beta": 106.03}, "sites": [["Ca", "4i", 0.3471, 0, 0.7756], ["In", "2a", 0, 0, 0], ["In", "4i", 0.3465, 0, 0.4536], ["Sn", "4i", 0.0326, 0, 0.6867], ["Sn", "4i", 0.3249, 0, 0.109]], "relaxed_in": "r²SCAN", "starting_structure": "a calculated one from the Alexandria database"}, "ground_state": {"method": "r²SCAN", "program": "dft", "energy_above_hull_meV_per_atom": 85, "magnetic_order": "none"}, "notes_on_the_results": {"notes": ["By Löwdin's projections, Sn1's valence shell holds 1.49 s and 2.61 p electrons, of which the p orbital along the axis of Vzz holds 1.01 electrons, and the two across it 0.80 each on average; Sn2's valence shell holds 1.50 s and 2.60 p electrons, of which the p orbital along the axis of Vzz holds 0.98 electrons, and the two across it 0.81 each on average. These counts move charge from anions to cations, so they compare only between sites with like neighbours, and to about 0.03 electron. In our tests such counts followed large changes of a gradient, but not always those of about 10%. In a few test crystals an s electron was worth about +3.6 mm/s of shift, and a p electron −0.4."]}, "run_times": {"this_property": ["r²SCAN single point with electric field gradients, 2 runs (9 atoms): 15 s (768 k-points) and 34 s (1,600 k-points) on 16 vCPUs (AMD EPYC).", "r²SCAN single point (9 atoms, 384 k-points): 13 s on 16 vCPUs (AMD EPYC).", "Together these used 17 vCPU-minutes."]}}